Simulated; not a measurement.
{"formula": "SrRhCuAs2", "space_group": "I-4m2", "property": "optical response and colour of a metal", "method": {"name": "r²SCAN", "program": "dft", "known_error": "In our tests on 21 metals, its reflectance near 633 nm missed the measured one by 4 percentage points in the median, but by 19 to 28 in copper, TiN and AuAl₂, and in an earlier test by 38 in VN."}, "notes": ["The spectrum is that of independent particles, without local fields or spin–orbit coupling. The free electrons' damping isn't calculated, but taken as 0.1 eV. The transitions between bands are smeared by 0.1 eV, and their lifetimes, which would smooth peaks and dips, are left out.", "A reflectance is a flat surface's at normal incidence, and the colour is that of its mirror reflection in daylight. They and ε are means over polarisations. The film is free-standing and has that mean ε, and the sunlight is AM1.5G. The sphere is far smaller than the wavelength, and a value for a range is a mean over photon energy. The dip is the lowest clear local minimum from 390 to 750 nm, and its place is only rough.", "r²SCAN puts the filled d bands of Cu too high, so any transitions from them begin too low, in a true metal by some tenths of an eV.", "The lowest plasmon is taken as the first energy at which ε₁ rises through zero with an ε₂ under 2, or under 5 if that zero is sharp. The strongest peak of energy loss can lie far higher. Over 8 eV ε₁ often grazes zero, so the plasmon can be many eV wide, and another zero could have counted. Its energy hasn't been tested against measurement."], "values": {"unscreened_plasma_energy_of_free_electrons_eV": 4.1, "least_unscreened_plasma_energy_over_polarisations_eV": 3.18, "polarisation_of_plasmon_and_onset": "across c", "lowest_plasmon_eV": 15.1, "interband_onset_eV": null, "reflectance_percent": {"450 nm": 34, "550 nm": 41, "633 nm": 53, "650 nm": 55}, "permittivity_at_633_nm": {"ε1": -4.8, "ε2": 8.4}, "dip_in_reflectance": {"wavelength_nm": 480, "reflectance_percent": 33}, "interband_ε2": {"0.5 eV": 55, "0.75 eV": 38, "1 eV": 23, "1.25 eV": 26, "1.5 eV": 14, "2 eV": 7.7, "3 eV": 9.0, "5 eV": 6.9}, "plasmonic_quality_−ε1/ε2_at_633_nm": 0.57, "colour_CIELAB": {"L*": 71, "a*": 8, "b*": 11, "C*": 13}, "sunlight_absorbed_by_an_opaque_piece_percent": 45, "daylight_through_a_10_nm_film_percent": 51, "width_of_hyperbolic_range_eV": 0.0, "absorption_of_a_small_sphere_in_water_um2_per_um3": {"400 to 700 nm": 26, "700 to 1350 nm": 7.8}, "mean_interband_ε2_from_800_to_2500_nm": 30}, "structure": {"cell": {"a": 4.181, "c": 11.149}, "sites": [["Sr", "2a", 0, 0, 0], ["Rh", "2c", 0, 0.5, 0.25], ["Cu", "2d", 0, 0.5, 0.75], ["As", "4e", 0, 0, 0.3645]], "relaxed_in": "r²SCAN", "starting_structure": "a calculated one from the Alexandria database"}, "ground_state": {"method": "r²SCAN", "program": "dft", "energy_above_hull_meV_per_atom": 94, "magnetic_order": "none"}, "notes_on_the_results": {"notes": ["The free electrons' plasma energy is 4.10 eV (4.5 across c and 3.2 along c). The plasmon is given for light polarised across c, where the crystal conducts best. That polarisation's ε₁ first rises through zero at 2.13 eV, but with an ε₂ of 7.2 that is too damped to count as a plasmon. The lowest zero that is sharp, or has little loss, is the plasmon at 15.10 eV.", "Up to 8 eV, the mean ε₂ of the transitions between bands has local peaks of 56 at 0.5 eV, 9.3 at 2.9 eV and 8.6 at 4.4 eV. For light polarised across c, the ε₂ of the transitions between bands is already over 1 at 0.3 eV, the lowest energy that is looked at, so no onset is given. A clear window, in which it stays under 1 just above the plasmon, is looked for only where the plasmon lies under 5 eV.", "At 633 nm, by axis, ε is −2.0 + 8.0i across c and −10 + 9.1i along c. Depending on the polarisation, it reflects 45% across c and 70% along c, a contrast of 25 points.", "Between 0.5 and 5 eV, a small sphere of it in water absorbs with its most prominent peak at 2.36 eV, where its cross-section for each volume is 32 μm² per μm³ and ε is −3.1 + 4.9i for the polarisation that absorbs most. By 5 eV that cross-section has risen further, to 53. The sphere's plasmon needs ε₁ near −3.5 and a small ε₂.", "From 5.54 eV to 6.28 eV, ε₁ is negative for one polarisation and positive for another, and that is the widest of several such stretches. But to count as hyperbolic it has to be larger in size than ε₂ in both, and no such range is 0.05 eV wide. Within that stretch it comes nearest at 5.88 eV, where ε is 0.85 + 5.9i across c and −1.8 + 6.0i along c."]}, "run_times": {"this_property": ["r²SCAN single point with independent-particle optics (5 atoms, 800 k-points, 400-point k-mesh for the optics, 79 bands, k·p interpolation between the k-points): 63 s on 4 vCPUs (AMD EPYC)."]}}